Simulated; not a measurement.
{"formula": "Ba2SrO3", "space_group": "Immm", "property": "point defect", "of": {"defect": "Ba vacancy"}, "method": {"name": "HSE06 supercell at one k-point, with the atoms held where r²SCAN left them after a search in PBEsol, and corrected for its size", "program": "VASP 6.6.1, with our DFT code for the band gap and the permittivities, and pydefect 0.10.1 for the correction", "known_error": "This sort of defect wasn't checked systematically, but donors' levels deeper than 0.1 eV were 0.3 eV from measured ones on average, and anion vacancies' 0.5 eV; it binds localised holes less deeply than our study in r²SCAN, by up to 2 eV in the widest gaps."}, "notes": ["Charges from +2 to −2 were calculated, in a supercell of 54 atoms whose images lie 11.4 Å apart. There, at one mean-value k-point, away from Γ, VASP relaxed 15 defect structures with PBEsol, and then, with r²SCAN, the best at each charge that the defect held. A relaxation stops, often at its first step in the second functional, once it is predicted to gain under 4 meV more in the first or 8 meV in the second, and that gain is counted. One that runs out of steps may have up to 50 meV left. The size correction (after Kumagai and Oba) uses a static permittivity of 35 to 44 by axis.", "At a charge of 0 or above, the vacancy's holes can bond the anions around it in many ways. So further starting structures brought those anions together, or moved one towards the empty site. The most promising new structures, if any, were also relaxed in r²SCAN, and count where it finds them clearly lower. A still lower one isn't ruled out.", "Only the nearest neighbours are listed, so longer bonds may be left out.", "The remaining notes are on the crystal's structure and ground state.", "The gap in r²SCAN is typically 20 to 30% too narrow, by our tests."], "caution": "Some of these results are doubtful; see the notes after them.", "structure": {"cell": {"a": 3.813, "b": 5.417, "c": 11.556}, "sites": [["Ba", "4i", 0, 0, 0.3346], ["Sr", "2a", 0, 0, 0], ["O", "2d", 0.5, 0, 0.5], ["O", "4j", 0.5, 0, 0.154]], "relaxed_in": "r²SCAN", "starting_structure": "a calculated one from the Alexandria database"}, "values": {"host_band_gap_eV": 3.54, "stable_charges": [0, -2], "further_charges_may_be_stable": true, "transition_levels": [{"charges": "0/-2", "above_valence_band_eV": 0.5, "below_conduction_band_eV": 3.05}]}, "ground_state": {"method": "r²SCAN", "program": "our DFT code", "energy_above_hull_meV_per_atom": 21, "magnetic_order": "none"}, "notes_on_the_results": {"notes": ["VASP then ran HSE06 on three of the defect's structures and on the perfect cell, with the atoms held. Those are the states that were stable in r²SCAN or might become so, and the hybrid hasn't tested any other charge. The valence-band top is the perfect cell's highest level, moved by r²SCAN's step from its k-point to the true top, and the gap of 3.5 eV is HSE06's by our DFT code.", "As the Fermi level rises through the gap, the defect's charge goes from 0 to −2. (0/−2) lies 0.50 eV above the valence-band top and 3.05 eV below the conduction-band bottom. It takes more than one electron at once, but there the charge −1 lies 0.08 eV higher, so near that a negative U isn't shown. No positive state was found to be stable in the gap.", "Counting from the valence-band top, the study from r²SCAN's energies, in the same gap, has (0/−1) unsettled at 0.20 eV; (−1/−2) at 0.70 eV. That study's energy at a charge of −1 isn't plain r²SCAN's, whose self-interaction tends to spread a carrier. The trapped hole's energy is taken from its orbital, as calculated in the same structure without that carrier.", "At a charge of −2, its 6 nearest O (at first 2.70 to 2.83 Å away) move about 0.2 Å outwards. At a charge of 0, one O atom nearby moves 2.5 Å, and then has 1 O at 1.50 Å.", "With self-interaction taken out, the study in r²SCAN traps a hole 0.70 eV from the valence-band top, at a charge of −1. Methods can differ by half an eV or more on such a carrier, even on one structure.", "HSE06 often makes so wide a gap too narrow, by a few tenths of an eV or, in the widest, by over 2 eV, so levels may lie further from one edge or both than is given, and one just inside the true gap may be missed.", "Another form of this crystal is 2 meV per atom lower, so this one may be unstable to a distortion that this supercell can't hold."]}, "run_times": {"this_property": ["Our DFT code, r²SCAN single point (6 atoms, 72 k-points): 7 s on 4 vCPUs (AMD EPYC).", "Our DFT code, HSE06 single point (6 atoms, 72 k-points): 13 s on 16 vCPUs (AMD EPYC).", "Our DFT code, r²SCAN single point with band energies (6 atoms, 144 k-points, bands at 4 k-points): 7 s on 4 vCPUs (AMD EPYC).", "Our DFT code, r²SCAN DFPT Γ-point phonons, permittivity and Born charges with their ground state (6 atoms, 128 k-points, further k-points of its own for the field's response): 13 s on 16 vCPUs (AMD EPYC).", "pydefect, finite-size charge corrections, 19 runs: 2 to 3 s each on 4 vCPUs, summing to 47 s.", "Its runs, timed or not, include those on the perfect crystal, and the semilocal search for the defect's structures."]}}